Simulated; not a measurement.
{"formula": "La2O2Te", "space_group": "P6_3/mmc", "property": "effective masses", "method": {"name": "r²SCAN without spin–orbit coupling or phonons, as the bare bands' conductivity masses, averaged over each edge's carriers at 300 K", "program": "The DFT code and BoltzTraP2 26.3.1", "known_error": "In our tests against HSE06 with spin–orbit coupling, r²SCAN's mean masses were 8% off for the electrons of 12 semiconductors and 13% off for the holes of nine, which were mostly too light."}, "notes": ["A carrier's mass is the harmonic mean over directions.", "The distance to the next band is the least at one k-point, among the states within 0.1 eV of the edge.", "Spin–orbit coupling on its heavy atoms can change the masses markedly.", "The remaining notes are on the crystal's structure and ground state.", "The gap in r²SCAN is typically 20 to 30% too narrow, by our tests.", "With spin–orbit coupling a gap in r²SCAN is usually too narrow, so it needn't be nearer the real one than the gap without."], "values": {"electron_mass_mₑ": 0.77, "electron_masses_by_direction_mₑ": {"in the ab plane": 0.77, "along c": 0.78}, "electron_density_of_states_mass_mₑ": 0.79, "effective_density_of_conduction_states_at_300_K_per_cm3": 1.8e+19, "conduction_bottom_at": "Γ", "distance_to_the_next_conduction_band_eV": 0.22, "hole_mass_mₑ": 0.88, "hole_masses_by_direction_mₑ": {"in the ab plane": 0.65, "along c": 3.0}, "hole_density_of_states_mass_mₑ": 1.6, "effective_density_of_valence_states_at_300_K_per_cm3": 5.3e+19, "valence_top_at": "Γ", "distance_to_the_next_valence_band_eV": 0.0}, "structure": {"cell": {"a": 4.151, "c": 15.225}, "sites": [["La", "4f", "1/3", "2/3", 0.0985], ["O", "4f", "1/3", "2/3", 0.5585], ["Te", "2b", 0, 0, 0.25]], "relaxed_in": "r²SCAN", "starting_structure": "a guess, made by putting other elements into another crystal's structure, and relaxing or resizing it with learned potentials"}, "ground_state": {"method": "r²SCAN", "program": "dft", "energy_above_hull_meV_per_atom": 115, "magnetic_order": "none"}, "notes_on_the_results": {"notes": ["Two bands meet at the valence top, to within 5 meV.", "The remaining notes are on the crystal's structure and ground state.", "The crystal lies 115 meV per atom above another structure of this formula, a measured one (COD 1522145) in space group I4/mmm."]}, "run_times": {"this_property": ["r²SCAN single point with band energies, 4 runs (10 atoms, 72 k-points): from 11 s (bands at 28 k-points) to 22 s (bands at 95 k-points) on 4 vCPUs (AMD EPYC), summing to 64 s.", "r²SCAN single point with band energies, 2 runs (10 atoms, 72 k-points, bands at 320 k-points): 16 to 17 s each on 16 vCPUs (AMD EPYC).", "BoltzTraP2, band interpolation and Boltzmann transport (10 atoms, 6 bands, 203 irreducible k-points): 18 s on 4 vCPUs (AMD EPYC).", "Together these used 14 vCPU-minutes."]}}